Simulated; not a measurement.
{"formula": "Y4AgBiS8", "space_group": "R3m", "property": "Seebeck coefficient against doping and temperature", "of": {"carriers": "electrons"}, "method": {"name": "Boltzmann equation at a constant relaxation time, on HSE06's bands with spin–orbit coupling, as our own script fitted them to its levels and r²SCAN's", "program": "The DFT code and BoltzTraP2 26.3.1", "known_error": "In our only tests with gaps over 1 eV in r²SCAN, on three oxides and TiCoSb, whose gaps reach 2.2 eV, it fell short of all 14 measured coefficients, typically by a third."}, "notes": ["BoltzTraP2 interpolated the bands from 184 k-points that symmetry leaves distinct, and misses further points near the edges by about 2 meV.", "Each mass is that of one parabolic band with as many electrons and the same conductivity or Seebeck coefficient.", "The values without an axis are for grains of all orientations side by side.", "While one sign of carrier conducts, the coefficient depends on how the relaxation time changes with energy, and not on its length. The second set of values has scattering in proportion to the density of states, which in doped crystals missed measurements by more, nearly always falling short, and sometimes had the wrong sign.", "The highest power factor is sought among the dopings of 10¹⁷ to 10²¹ per cm³ that give the coefficient the carriers' own sign, and leave the Fermi level within 0.5 eV of the gap.", "Doping only moves the Fermi level in the static crystal's bands, which is crude at 10²¹ per cm³. Phonon drag and polarons are left out, and whether the crystal can be so doped or so heated isn't calculated.", "The remaining notes are on the crystal's structure and ground state.", "r²SCAN+rVV10 puts Cu's and Ag's filled d levels too high, so such a compound's gap is typically 0.6 to 1.1 eV too narrow, and can close.", "With spin–orbit coupling a gap in r²SCAN+rVV10 is usually too narrow, so it needn't be nearer the real one than the gap without."], "values": {"net_doping_per_cm3": [1e+18, 1e+19, 1e+20, 1e+21], "seebeck_coefficient_microvolt_per_K": {"300 K": [-510, -316, -146, -53], "600 K": [-625, -427, -240, -91], "900 K": [-688, -490, -296, -124]}, "seebeck_coefficient_with_scattering_by_density_of_states_microvolt_per_K": {"300 K": [-437, -242, -78, -13], "600 K": [-537, -340, -154, -31], "900 K": [-603, -405, -214, -65]}, "seebeck_coefficient_by_axis_microvolt_per_K": {"a": {"300 K": [-516, -322, -153, -48], "600 K": [-629, -432, -243, -87], "900 K": [-688, -490, -296, -121]}, "c": {"300 K": [-495, -300, -126, -69], "600 K": [-610, -414, -229, -106], "900 K": [-686, -489, -297, -137]}}, "conductivity_over_relaxation_time_1e18_per_ohm_m_s": {"300 K": [0.026, 0.26, 2.5, 17], "600 K": [0.022, 0.22, 2.1, 15], "900 K": [0.018, 0.17, 1.7, 13]}, "conductivity_over_relaxation_time_by_axis_1e18_per_ohm_m_s": {"a": {"300 K": [0.029, 0.29, 2.8, 20], "600 K": [0.025, 0.25, 2.4, 18], "900 K": [0.02, 0.2, 2.0, 15]}, "c": {"300 K": [0.022, 0.22, 1.9, 10], "600 K": [0.016, 0.15, 1.4, 10], "900 K": [0.012, 0.12, 1.2, 9.1]}}, "fermi_level_above_the_conduction_band_bottom_eV": {"300 K": [-0.09, -0.02, 0.06, 0.21], "600 K": [-0.24, -0.12, 0.01, 0.2], "900 K": [-0.43, -0.25, -0.06, 0.17]}, "conductivity_mass_in_electron_masses": {"300 K": [1.1, 1.1, 1.1, 1.7], "600 K": [1.3, 1.3, 1.4, 1.9], "900 K": [1.6, 1.6, 1.7, 2.1]}, "seebeck_mass_in_electron_masses": {"300 K": [1.1, 1.2, 1.3, 1.8], "600 K": [1.4, 1.4, 1.4, 1.6], "900 K": [1.5, 1.5, 1.5, 1.6]}, "highest_power_factor_over_relaxation_time_1e10_W_per_m_K2_s": {"300 K": 5.5, "600 K": 15, "900 K": 22}, "doping_at_that_power_factor_per_cm3": {"300 K": 2e+20, "600 K": 4e+20, "900 K": 5e+20}, "seebeck_coefficient_at_that_power_factor_microvolt_per_K": {"300 K": -112, "600 K": -142, "900 K": -166}, "gap_of_these_bands_eV": 2.55}, "structure": {"cell": {"a": 7.982, "c": 19.795}, "sites": [["Ag", "3a", 0, 0, 0], ["Y", "3a", 0, 0, 0.2557], ["Y", "9b", 0.1708, 0.8292, 0.4626], ["Bi", "3a", 0, 0, 0.6383], ["S", "3a", 0, 0, 0.3885], ["S", "3a", 0, 0, 0.871], ["S", "9b", 0.1599, 0.8401, 0.7172], ["S", "9b", 0.1748, 0.8252, 0.2074]], "relaxed_in": "r²SCAN+rVV10", "starting_structure": "a calculated one from the Alexandria database"}, "ground_state": {"method": "r²SCAN+rVV10", "program": "dft", "energy_above_hull_meV_per_atom": 63, "magnetic_order": "none"}, "notes_on_the_results": {"notes": ["The bands are r²SCAN's, corrected by a fit to HSE06's own levels at 34 k-points. Near the edges the fit misses a point that is left out of it by about 3 meV, on average.", "The bands have a gap of 2.55 eV, against a gap of 2.13 eV in r²SCAN with spin–orbit coupling.", "Within 0.3 eV of their bottom, the conduction bands have minima at a point near k = (0.03, 0.03, 0) (one valley, in one spin–orbit branch), at Γ (one valley, in one spin–orbit branch, 0.02 eV higher), at the zone-boundary point k = (0, 0, 1.5) (one valley, 0.04 eV higher), at the zone-boundary point k = (0.5, 0, 0.5) (3 valleys, in one spin–orbit branch, 0.18 eV higher) and further off at other points. Here k is in the reciprocal axes of the conventional cell. Valleys with a barrier of under 15 meV between them count as one. Where the coupling parts the spins, a valley that is named for a point may lie beside it."]}, "run_times": {"this_property": ["r²SCAN single point, 2 runs (14 atoms): 10 s (3×3×3 k-mesh) and 20 s (5×5×5 k-mesh) on 4 vCPUs (AMD EPYC).", "r²SCAN single point with band energies, 4 runs (14 atoms, 3×3×3 k-mesh): from 15 s (bands at 14 k-points) to 23 s (bands at 40 k-points) on 4 vCPUs (AMD EPYC), summing to 72 s.", "r²SCAN+SOC single point with band energies, 6 runs (14 atoms, 3×3×3 k-mesh): from 10 s (bands at 4 k-points) to 49 s (bands at 72 k-points) on 16 vCPUs, summing to 3.0 min.", "Gaussian-process model of a hybrid's correction to the bands, 3 runs: 2 s each on 4 vCPUs (AMD EPYC), summing to 6 s.", "HSE06+SOC single point with band energies, 2 runs (14 atoms, 16 k-points, light settings): 5.3 min (bands at 12 k-points) and 7.2 min (bands at 18 k-points) on 32 vCPUs (Intel Xeon).", "BoltzTraP2, band interpolation and Boltzmann transport (14 atoms, 18 bands, 184 irreducible k-points): 6 s on 4 vCPUs (AMD EPYC).", "BoltzTraP2, band interpolation and search for valleys (14 atoms, 18 bands, 184 irreducible k-points): 3 s on 4 vCPUs (AMD EPYC).", "Together these used 7.6 vCPU-hours."]}}